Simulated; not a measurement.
{"formula": "SrSnSe2", "space_group": "Pmn2_1", "property": "refractive index and optical absorption", "method": {"name": "r²SCAN+rVV10 by independent particles, moved to HSE06's gap, without excitons, local fields, phonons or spin–orbit coupling", "program": "dft", "known_error": "In our tests on 54 crystals with direct gaps over 1.2 eV, it missed the refractive index measured below the gap by 3% on average, while Abbe numbers were about a quarter too high, and absorption near the edge was often only half the measured."}, "notes": ["Coordinates of k are in the reciprocal axes of the conventional cell."], "caution": "Some of these results are doubtful; see the notes after them.", "structure": {"cell": {"a": 4.314, "b": 12.328, "c": 4.385}, "sites": [["Sr", "2a", 0, 0.1289, 0], ["Sn", "2a", 0, 0.6232, 0.0005], ["Se", "2a", 0, 0.3801, 0.9292], ["Se", "2a", 0, 0.8733, 0.0017]], "relaxed_in": "r²SCAN+rVV10", "starting_structure": "a calculated one from the Open Quantum Materials Database"}, "values": {"refractive_index_at_long_wavelengths": 3.37, "electronic_permittivity": 11.3, "refractive_index_at_589_nm": 3.98, "refractive_index_at_589_nm_by_polarisation": {"along a": 4.32, "along b": 3.34, "along c": 4.29}, "birefringence_at_long_wavelengths": 0.716, "birefringence_at_589_nm": 0.977, "abbe_number": null, "onset_of_direct_absorption_at_1_per_μm_eV": 1.0, "onset_above_band_gap_eV": 0.03, "onset_of_direct_absorption_at_10_per_μm_eV": 1.65, "direct_absorption_at_589_nm_per_μm": 18, "efficiency_of_an_ideal_solar_cell_0.5_μm_thick_by_direct_absorption_percent": 30.2}, "ground_state": {"method": "r²SCAN+rVV10", "program": "dft", "energy_above_hull_meV_per_atom": 42, "magnetic_order": "none"}, "notes_on_the_results": {"notes": ["Every transition is moved up by 0.20 eV, which makes the least direct gap 1.00 eV, as in HSE06. The band gap in HSE06 is 0.97 eV, and without phonons nothing is absorbed between the two.", "The transition across r²SCAN+rVV10's least direct gap, at a point near k = (0, 0.39, 0.46), is allowed: its Kane energy 2|p|²/m is 2.25 eV, as a mean over polarisations (0.00 along a, 0.06 along b and 6.7 along c).", "Some polarisation reaches 1 per μm at 1.00 eV, and at 1.27 eV all of them do, a spread of 0.27 eV. By axis, it is first reached at 1.02 eV along a, 1.27 eV along b and 1.00 eV along c.", "Up to 8 eV, the mean ε₂, smoothed by 0.1 eV, has peaks of 15 at 2.5 eV and 13 at 3.9 eV.", "Light of 589 nm lies above the direct gap, so the index there is the real part of a complex one, which we haven't tested and which can change fast with the wavelength. The mean index doesn't rise from 656 nm to 486, where it is 3.77 and 3.19, so it has no Abbe number.", "Sunlight (AM1.5G) offers 49.8 mA/cm² above the band gap of 0.97 eV, of which a film 500 nm thick on a mirror, with no reflection at its front, absorbs 48.0. With only the radiative loss of a perfect absorber with that gap, a film's efficiency would be 30.2%.", "Spin–orbit coupling, which is left out, narrows the least direct gap by 0.05 eV, and may move the onsets by as much.", "The onsets share the error of HSE06's gap. In our tests on 27 semiconductors to which it gave under 1 eV, HSE06 missed the measured gap by 0.2 eV on average.", "The remaining notes are on the crystal's structure and ground state.", "Another structure of this formula, one from Alexandria in space group Cm, lies 23 meV per atom below the crystal.", "At its size, the gap in r²SCAN+rVV10 is typically 20 to 40% too narrow, by our tests, and can be under half the real one."]}, "run_times": {"this_property": ["HSE06 single point with band energies (8 atoms, 72 k-points, bands at 5 k-points): 29 s on 16 vCPUs (Intel Xeon).", "r²SCAN+rVV10 single point with independent-particle optics (8 atoms, 80 k-points, 40-point k-mesh for the optics, 108 bands, k·p interpolation between the k-points): 1.7 min on 4 vCPUs (Intel Xeon).", "r²SCAN+rVV10 single point with independent-particle optics (8 atoms, 80 k-points, 1 k-point for the optics, 24 empty bands): 48 s on 4 vCPUs (Intel Xeon).", "Together these used 18 vCPU-minutes."]}}